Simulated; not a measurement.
{"formula": "PuH2CP2O6", "space_group": "C2/m", "property": "band gap", "method": {"name": "HSE06, without phonons or spin–orbit coupling", "program": "dft", "known_error": "We have no test on such magnets, and in our tests on four magnetic dioxides of actinides HSE06 missed the measured gap by 0.3 eV on average."}, "notes": ["The least direct gap is taken within one spin.", "Spin–orbit coupling, which is left out, splits a partly filled f shell, and may change this gap markedly.", "Coordinates of k are in the reciprocal axes of the conventional cell.", "The remaining notes are on the crystal's structure and ground state.", "A partly filled 5f shell has several states in r²SCAN, and a calculation can end in one that is up to 0.1 eV per atom above the lowest, with another gap and another ranking of the magnetic orders.", "r²SCAN puts the filled 5f levels of plutonium too high and the empty ones too low, so the real gap may be much wider than r²SCAN's, as it was by 1.5 to 2 eV in our tests of three dioxides.", "r²SCAN can choose the wrong magnetic order, or give one to a crystal that really has none."], "caution": "The crystal's structure or ground state is in some doubt; see the notes after the results.", "values": {"band_gap_eV": 3.07, "gap_type": "indirect", "valence_top_at": "zone-boundary point k = (0, 1, 0)", "conduction_bottom_at": "zone-boundary point k = (0.5, 0.5, −0.5)", "least_direct_gap_eV": 3.13, "least_direct_gap_at": "zone-boundary point k = (0, 1, 0)", "band_gap_with_spin_orbit_eV": null}, "structure": {"cell": {"a": 8.258, "b": 13.754, "c": 5.399, "beta": 113.79}, "sites": [["Pu", "4g", 0, 0.2305, 0], ["H", "4i", 0.0942, 0, 0.7581], ["H", "4i", 0.3181, 0, 0.9844], ["C", "4i", 0.2296, 0, 0.7691], ["P", "8j", 0.2429, 0.3846, 0.3641], ["O", "8j", 0.0482, 0.3602, 0.2862], ["O", "8j", 0.1434, 0.12, 0.3329], ["O", "8j", 0.2015, 0.1922, 0.7982]], "relaxed_in": "r²SCAN", "starting_structure": "a calculated one from the Materials Project"}, "ground_state": {"method": "r²SCAN", "program": "dft", "energy_above_hull_meV_per_atom": 67, "band_gap_eV": 1.46, "band_gap_with_spin_orbit_eV": 1.47, "magnetic_order": "ferromagnetic", "kind_of_order_is_decided_in_this_method": false}, "notes_on_the_results": {"notes": ["Both edges belong to the majority spin.", "HSE06 with spin–orbit coupling isn't set up here for magnets. The change that the coupling makes in r²SCAN would leave a gap of 3.08 eV, but what it does to this partly filled shell there needn't hold in HSE06.", "The remaining notes are on the crystal's structure and ground state.", "The ground state's moments on plutonium are the spins alone, without the orbital moments that spin–orbit coupling brings. The real moments on plutonium, and their order, may be quite different, or they may vanish.", "The magnetic order is undecided, since the lowest states are too close to rank with confidence.", "The gap depends on the order: in r²SCAN and on the same k-points, another state, with opposed spins and no net moment, has a gap that is 0.13 eV wider.", "A distortion to a lower symmetry strains the crystal by up to 1.0% and shifts atoms by up to 0.06 Å, which is averaged out in the structure that is given."]}, "run_times": {"this_property": ["HSE06 single point with band energies, 2 runs (24 atoms, 36 k-points, bands at 6 k-points, spin-polarised): 10 to 12 min each on 16 vCPUs (AMD EPYC).", "PBEsol+U single point, 2 runs (24 atoms, 12 k-points, spin-polarised): 13 to 27 s each on 4 vCPUs (AMD EPYC).", "PBEsol+U search for the lowest filling of the orbitals (24 atoms, 12 k-points, spin-polarised, light settings): 52 s on 4 vCPUs (AMD EPYC).", "Together these used 6.0 vCPU-hours."]}}